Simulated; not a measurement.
{"formula": "Au2InGa3", "space_group": "P-4m2", "property": "orbital make-up of the electronic states", "method": {"name": "r²SCAN, with Löwdin's projections of the states", "program": "our DFT code", "known_error": "In our tests on 61 crystals, our DFT code and VASP agreed within 0.05 eV on a centre and 1 point on a share nine times in ten, but another choice of orbitals often changes a share by 10 to 60% of itself, and typically moves a centre by 0.1 eV, or by 0.3 for an early metal's d and 0.7 for a metal's p."}, "notes": ["Our DFT code projects the states on free atoms' orbitals, made orthogonal by Löwdin's method, and our own script averages over energy, so counts and shares are approximate.", "A shell's centre is the mean energy of the middle 80% of its filled states, over all its element's atoms, and its marks are the means around their 10% and 90% points. Its count includes its share of the bonds, so a formally empty shell has one too.", "Energies are from the Fermi level, and states are counted down to −12 eV, or −17 for In 5s, In 5p, Ga 4s and Ga 4p. A shell may have gaps between its marks, so its centre is a mean and needn't be a level. Weight in a distant band can pull a mark far out, and the centre too.", "Densities of states are of both spins, and are converged to about 5%, except beside narrow peaks and in dips. Those at the Fermi level are averaged over about 0.1 eV, so beside a steep edge they take in its tail.", "The rest of the states lies in shells that aren't named, such as most elements' outer s, or in no orbital, as between the atoms. Most metals' empty p shells aren't projected on, so their neighbours' counts and shares take in part of that weight.", "These states are calculated without spin–orbit coupling, which would split Au 5d and In 5p."], "structure": {"cell": {"a": 4.389, "c": 6.297}, "sites": [["Au", "2g", 0, 0.5, 0.2657], ["In", "1a", 0, 0, 0], ["Ga", "1b", 0.5, 0.5, 0], ["Ga", "1c", 0.5, 0.5, 0.5], ["Ga", "1d", 0, 0, 0.5]], "relaxed_in": "r²SCAN", "starting_structure": "a calculated one from the Open Quantum Materials Database"}, "values": {"filled_shells": {"Au 5d": {"electrons_per_atom": 9.5, "centre_eV": -5.61, "lower_mark_eV": -6.8, "upper_mark_eV": -4.3}, "In 5s": {"electrons_per_atom": 1.1, "centre_eV": -5.83, "lower_mark_eV": -9.3, "upper_mark_eV": -1.3}, "In 5p": {"electrons_per_atom": 2.0, "centre_eV": -4.04, "lower_mark_eV": -8.5, "upper_mark_eV": -0.7}, "Ga 4s": {"electrons_per_atom": 1.3, "centre_eV": -6.14, "lower_mark_eV": -9.5, "upper_mark_eV": -1.3}, "Ga 4p": {"electrons_per_atom": 2.0, "centre_eV": -3.8, "lower_mark_eV": -8.2, "upper_mark_eV": -0.6}}, "states_at_the_fermi_level_per_eV_per_atom": 0.3, "mean_states_per_eV_per_atom_in_ranges_from_the_fermi_level": {"−1.5 to 0 eV": 0.35, "−0.3 to 0 eV": 0.31, "0 to 0.3 eV": 0.31, "0 to 1.5 eV": 0.29}, "shares_at_the_fermi_level_percent": {"Ga 4p": 51, "In 5p": 15, "Ga 4s": 14, "Au 5d": 8, "In 5s": 4, "the rest": 9}, "states_at_the_fermi_level_per_eV_per_atom_of_its_element": {"Au 5d": 0.072, "In 5s": 0.067, "In 5p": 0.27, "Ga 4s": 0.081, "Ga 4p": 0.3}}, "ground_state": {"method": "r²SCAN", "program": "our DFT code", "energy_above_hull_meV_per_atom": 23, "magnetic_order": "none"}, "notes_on_the_results": {"notes": ["Within 1.5 eV of the Fermi level the density of states, per eV and atom and averaged over about 0.1 eV, is highest (0.38) at the lower end of that range. Within 1.5 eV of the Fermi level it is lowest (0.26) at +1.15 eV."]}, "run_times": {"this_property": ["Our DFT code, r²SCAN single point with density of states (6 atoms, 384 k-points, 2,475-point k-mesh for the density of states): 56 s on 4 vCPUs (AMD EPYC)."]}}